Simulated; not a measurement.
{"formula": "KAsBrF3", "space_group": "P-1", "property": "Bader charges", "method": {"name": "r²SCAN, with Bader's analysis of the density", "program": "our DFT code", "known_error": "In our tests on over 100 crystals, our DFT code's and VASP's mean charges of an element differed by 0.01 e in the median, and by about 0.3 e at most, in perchlorates, where our DFT code's match a calculation with all the electrons."}, "notes": ["A Bader charge is not an oxidation state: in a salt it's usually smaller, and in an alloy it also counts how the atoms share the space.", "Our own script averages the atoms' charges, and gives any maximum of the density on a bond between two like atoms of a non-metal or metalloid to those atoms.", "The remaining notes are on the crystal's structure and ground state.", "The gap of a halide in r²SCAN is typically 25 to 35% too narrow, by our tests."], "structure": {"cell": {"a": 4.582, "b": 7.473, "c": 8.328, "alpha": 111.59, "beta": 99.81, "gamma": 105.77}, "sites": [["K", "2i", 0.025, 0.3379, 0.1757], ["As", "2i", 0.3247, 0.1632, 0.7186], ["Br", "2i", 0.4438, 0.7702, 0.5845], ["F", "2i", 0.2656, 0.1299, 0.9148], ["F", "2i", 0.2609, 0.7382, 0.1764], ["F", "2i", 0.3433, 0.425, 0.8115]], "relaxed_in": "r²SCAN", "starting_structure": "a calculated one from the Open Quantum Materials Database"}, "values": {"mean_charges_e": {"K": 0.9, "As": 1.94, "Br": -0.67, "F": -0.72}, "mean_basin_volumes_Å3": {"K": 20.4, "As": 15.2, "Br": 39.4, "F": 15.5}}, "ground_state": {"method": "r²SCAN", "program": "our DFT code", "energy_above_hull_meV_per_atom": 0, "magnetic_order": "none"}, "run_times": {"this_property": ["Our DFT code, r²SCAN single point with Bader charges (12 atoms, 200 k-points): 15 s on 16 vCPUs (Intel Xeon)."]}}